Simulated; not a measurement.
{"formula": "Zr4Ru3Ir", "space_group": "Pmmm", "property": "Bader charges", "method": {"name": "r²SCAN, with Bader's analysis of the density", "program": "our DFT code", "known_error": "In our tests on over 100 crystals, our DFT code's and VASP's mean charges of an element differed by 0.01 e in the median, and by about 0.3 e at most, in perchlorates, where our DFT code's match a calculation with all the electrons."}, "notes": ["Sites are numbered by element in the order of the structure's list, and are given only where an element's atoms differ by 0.05 e or more.", "A Bader charge is not an oxidation state: in a salt it's usually smaller, and in an alloy it also counts how the atoms share the space.", "Our own script averages the atoms' charges, and gives any maximum of the density on a bond between two like atoms of a non-metal or metalloid to those atoms.", "Electrons between the atoms, as in an electride, count as an atom's unless the density has a maximum there.", "The values leave out spin–orbit coupling."], "structure": {"cell": {"a": 3.298, "b": 4.598, "c": 9.189}, "sites": [["Zr", "1a", 0, 0, 0], ["Zr", "1c", 0, 0, 0.5], ["Zr", "2r", 0, 0.5, 0.2481], ["Ru", "1f", 0.5, 0.5, 0], ["Ru", "2s", 0.5, 0, 0.2508], ["Ir", "1h", 0.5, 0.5, 0.5]], "relaxed_in": "r²SCAN", "starting_structure": "a calculated one from the Alexandria database"}, "values": {"mean_charges_e": {"Zr": 1.59, "Ru": -1.49, "Ir": -1.91}, "charges_of_unlike_sites_e": {"Zr1": 1.54, "Zr2": 1.64, "Zr3": 1.59, "Ru1": -1.55, "Ru2": -1.45}, "mean_basin_volumes_Å3": {"Zr": 12.9, "Ru": 21.4, "Ir": 23.5}}, "ground_state": {"method": "r²SCAN", "program": "our DFT code", "energy_above_hull_meV_per_atom": 27, "magnetic_order": "none"}, "run_times": {"this_property": ["Our DFT code, r²SCAN single point with Bader charges (8 atoms, 616 k-points): 53 s on 4 vCPUs (Intel Xeon)."]}}